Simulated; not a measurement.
{"formula": "Mn2Cu3Ge", "space_group": "P6_3/mmc", "property": "magnetocrystalline anisotropy and orbital moments", "method": {"name": "r²SCAN with spin–orbit coupling, in the projected form, by second variation, summed by tetrahedra, without the spins' canting", "program": "dft", "known_error": "On 20 ferromagnetic metals in our tests, given their measured structures and orders, it had the measured easy direction for 16 and the anisotropy constant within a factor of two for 10, but another order can reverse its sign. r²SCAN has no unique form for spins that can tilt. On 60 random magnets with small cells, in the DFT code but with smearing, older PAW data and coarser k-meshes, the spin–orbit part in its multicollinear form, which we trust less, differed from the projected form's by a median of 21%, and had the other sign for 6."}, "notes": ["The anisotropy is for 0 K, and includes the dipolar energy. We haven't tested the orbital moments against measurements.", "The remaining notes are on the crystal's structure and ground state.", "r²SCAN can give a metal moments that are too large, or that the real one lacks, and can choose the wrong order.", "r²SCAN's large moments on Mn made several metals' volumes over 5% too large in our tests."], "caution": "The crystal's structure or ground state is in some doubt; see the notes after the results.", "values": {"anisotropy_constant_MJ_per_m3": 0.028, "anisotropy_energy_meV_per_magnetic_atom": 0.007, "easy_axis": "[120]", "hard_axis": "a", "direction_is_clear_of_the_k_point_error": true, "orbital_moments_μB": {"spins along [120]": {"Mn": 0.006}, "spins along c": {"Mn": 0.012}}}, "structure": {"cell": {"a": 4.882, "c": 7.794}, "sites": [["Mn", "4f", "1/3", "2/3", 0.0624], ["Cu", "6h", 0.8286, 0.6572, 0.25], ["Ge", "2a", 0, 0, 0]], "relaxed_in": "r²SCAN", "starting_structure": "a calculated one from the Materials Cloud three-dimensional crystals database, as copied in the data set Massive Atomic Diversity"}, "ground_state": {"method": "r²SCAN", "program": "dft", "energy_above_hull_meV_per_atom": 0, "magnetic_order": "antiferromagnetic"}, "notes_on_the_results": {"notes": ["In the calculated order, spins are opposed in all of the Mn–Mn pairs at 2.92 Å and in 2/3 at 2.98 Å. The real crystal's pattern can be another.", "Spin–orbit coupling is added to the collinear state by second variation. In r²SCAN the spin moments within atomic spheres are Mn ±4.11 μB.", "The easiest direction is [120]. Spins along c cost 0.0070 meV per magnetic atom more, and along a, the hardest, 0.0683. The barrier between the first two is K = 0.0280 MJ/m³, to within about 0.0073 from the k-points and how they are summed. The order has less symmetry than the crystal, and this is for the domain whose spins are reversed by the shortest step along [110] and kept by that along a.", "In meV per magnetic atom, the energy along c less that along [120] is made of −0.049 from spin–orbit coupling in second variation with smearing, −0.002 from removing the smearing and +0.059 from the dipolar fields between the atoms (without a sample's shape). Half the change in each element's spin–orbit energy is Mn −0.036, Cu +0.013, Ge −0.027. That splits what two elements cause together equally between them, and would add up to the first part if second order were exact.", "Orbital moments are means over a site's atoms, projected on orthogonalised (Löwdin) atomic orbitals, in second variation, and positive where parallel to the atom's spin.", "The dipolar part is summed over the spin density of the run without spin–orbit coupling. It leaves out each atom's field on itself, taking an atom to be all the points that lie nearest to it.", "In its projected form, r²SCAN sees the spin density only along the direction that is being tested, so a tilt of the spins away from that direction has no exchange field. Symmetry lets the spins cant when they lie along some of these directions. The projected form leaves out the energy of that canting, which can exceed the whole anisotropy, and reverse its sign.", "The finest k-mesh has 1,024 points. The directions' energies are summed on it by tetrahedra, which have no smearing but converge more slowly with the k-mesh. The density, the spin and orbital moments and the elements' shares have a Gaussian smearing of 0.1 eV. The PAW data and the cutoff, of 528 eV, are the defaults of the DFT code.", "The remaining notes are on the crystal's structure and ground state.", "In its magnetic order, a distortion strains the crystal by up to 0.7% and shifts atoms by up to 0.03 Å, which is averaged out in the structure that is given."]}, "run_times": {"this_property": ["r²SCAN single point (24 atoms, 128 k-points, spin-polarised): 56 s on 8 vCPUs (Intel Xeon).", "NumPy and SciPy, dipolar sum over the spin density: 18 s on 8 vCPUs (Intel Xeon).", "r²SCAN single point with force-theorem magnetic anisotropy, continued from the converged state (24 atoms, 128 k-points, 1,024-point k-mesh for the non-self-consistent bands, spin-polarised): 11 min on 8 vCPUs (Intel Xeon).", "Together these used 1.7 vCPU-hours."]}}